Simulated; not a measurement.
{"material": "Al0.67Sc0.33N with Ga on 50% of the cation sites, stress-free", "wanted": "its permittivity, stiffness and piezoelectric constants", "series": ["Wurtzites with 24 Ga on cation sites, in a cell of 48 formula units, stress-free: the host changes", "Al0.67Sc0.33N with n Ga on cation sites, in a cell of 48 formula units, stress-free: the number n changes"], "method": "Plane-wave PAW DFT in our DFT code, at 0 K, in a neutral periodic cell of 48 formula units, Ga24Sc16Al8N48, with a smooth cutoff centred at 570 eV (510 in HSE06). Structures were searched with the learned potential PET-MAD, and relaxed on the forces of r²SCAN+rVV10. The cations are in one fixed quasi-random arrangement. The cell's a and c are relaxed, and it keeps its hexagonal shape. Values in r²SCAN, PBEsol, LDA and HSE06 are each relaxed again in that functional, on its own lattice. Gaps are between the last filled and the first empty level on four k-points that include Γ, after a search for lower electronic states. Optical permittivities and Born charges are by perturbation theory, on k-points that our DFT code refines. The ions' harmonic response, the stiffness and the Berry phases are by finite differences on the k-point (¼, ¼, ¼), and in HSE06 on those four points.", "definitions": "Permittivities are relative and at fixed strain, stiffnesses are at fixed field, and piezoelectric constants are the proper ones. All are those of one domain, with no part from moving walls, hopping defects or a change of phase. Axis 3 is c, from a cation to the anion that it bonds along c, and the tensors are averaged about it. d33f = e33/C33 and e31f = e31 − e33·C13/C33 are a clamped film's, kt² = e33²/(e33² + ε₀·ε33·C33), and the sound speed is the longitudinal one at open circuit. The effective polar frequency is that at which one vibration with all the Born charges' strength would give the ions' part of the permittivity. The shifts are means along axis 3, for a field or a strain along it, and linearity is tested only there. Coordinations are Hoppe's effective ones.", "known_errors": ["Mean errors of r²SCAN+rVV10 against measurements at room temperature, with marks that were set beforehand: undoped wurtzites' stiffness, 5% on 15 values (mark 10%); undoped wurtzites' piezoelectric constants, 17% on 6 values (mark 20%); undoped wurtzites' static permittivity, 8% on 5 values (mark 15%); AlScN's stiffness, 5% on 14 values (mark 10%) and 8% on 6 changes with doping (mark 50%); AlScN's piezoelectric constants e, 10% on 11 values (mark 20%) and 22% on 2 changes with doping (mark 50%); AlScN's piezoelectric constants d, 13% on 7 values (mark 30%); d33 in wurtzite alloys other than AlScN, 57% on 4 values (mark 30%), which misses; their gain in d33, 37% on 6 changes with doping (mark 50%); AlN alloys' coupling, 36% on 7 values (mark 30%) and 65% on 2 changes with doping (mark 50%), which misses; AlN alloys' sound speed, 6% on 5 values (mark 7%) and 20% on 3 changes with doping (mark 50%); AlN alloys' static permittivity, 19% on 8 values (mark 20%); wurtzites' optical permittivity, 12% on 11 values (mark 10%) and 37% on 5 changes with doping (mark 50%), which misses.", "For AlN and its alloys alone, the sizes were off by these amounts: static permittivity −35 to +15% (9 values); constants e −13 to +24% (14 values); constants d −22 to +28% (9 values); coupling −4 to +94% (7 values); stiffness −16 to +14% (19 values); optical permittivity −6 to −3% (3 values).", "Most alloys' measured values are films' or resonators', and laboratories differ by up to about half, so that error may not all be the method's. Strained films, GaN's piezoelectric constants and hosts other than AlN, GaN and ZnO weren't checked against measurements.", "Against denser k-meshes, in three alloys, the semilocal permittivities, stiffnesses and e33 moved by 0.2% at most, and the shears' e by under 2%.", "In 8 polar cells VASP, along our DFT code's patterns of shifts, differed on average by 12.6% in the ions' part of ε33, 1.2% in e33 and 0.3% in C33.", "In 12 nitride alloys, the standard deviation between two or three quasi-random arrangements was 0 to 8% in e33, 1 to 12% in d33f and 0 to 5% in ε33."], "phases": {"wurtzite": {"static_permittivity_33": {"r²SCAN+rVV10": 12.99, "r²SCAN": 13.02, "PBEsol": 13.74, "LDA": 13.42, "HSE06": 12.62}, "static_permittivity_11": {"r²SCAN+rVV10": 10.33, "r²SCAN": 10.39, "PBEsol": 10.93, "LDA": 10.65, "HSE06": 10.01}, "optical_permittivity_33": {"r²SCAN+rVV10": 5.74, "r²SCAN": 5.72, "PBEsol": 6.26, "LDA": 6.17, "HSE06": 5.37}, "optical_permittivity_11": {"r²SCAN+rVV10": 5.54, "r²SCAN": 5.52, "PBEsol": 6.01, "LDA": 5.94, "HSE06": 5.2}, "e33_C_per_m2": {"r²SCAN+rVV10": 1.89, "r²SCAN": 1.78, "PBEsol": 1.88, "LDA": 2.0, "HSE06": 1.81}, "e31_C_per_m2": {"r²SCAN+rVV10": -0.6, "r²SCAN": -0.56, "PBEsol": -0.6, "LDA": -0.64, "HSE06": -0.57}, "e15_C_per_m2": {"r²SCAN+rVV10": -0.26, "r²SCAN": -0.24, "PBEsol": -0.26, "LDA": -0.28, "HSE06": -0.25}, "d33_pm_per_V": {"r²SCAN+rVV10": 14.2, "r²SCAN": 12.8, "PBEsol": 15.3, "LDA": 16.3, "HSE06": 12.9}, "d31_pm_per_V": {"r²SCAN+rVV10": -5.5, "r²SCAN": -5.0, "PBEsol": -5.9, "LDA": -6.3, "HSE06": -5.0}, "d15_pm_per_V": {"r²SCAN+rVV10": -3.2, "r²SCAN": -2.9, "PBEsol": -3.4, "LDA": -3.5, "HSE06": -2.8}, "d33f_pm_per_V": {"r²SCAN+rVV10": 8.14, "r²SCAN": 7.59, "PBEsol": 8.6, "LDA": 8.87, "HSE06": 7.68}, "e31f_C_per_m2": {"r²SCAN+rVV10": -1.64, "r²SCAN": -1.5, "PBEsol": -1.65, "LDA": -1.82, "HSE06": -1.53}, "thickness_coupling_kt2_percent": {"r²SCAN+rVV10": 11.8, "r²SCAN": 10.5, "PBEsol": 11.7, "LDA": 13.0, "HSE06": 11.1}, "C33_GPa": {"r²SCAN+rVV10": 232, "r²SCAN": 234, "PBEsol": 218, "LDA": 226, "HSE06": 236}, "C11_GPa": {"r²SCAN+rVV10": 293, "r²SCAN": 291, "PBEsol": 278, "LDA": 294, "HSE06": 298}, "C12_GPa": {"r²SCAN+rVV10": 145, "r²SCAN": 140, "PBEsol": 139, "LDA": 150, "HSE06": 141}, "C13_GPa": {"r²SCAN+rVV10": 127, "r²SCAN": 123, "PBEsol": 123, "LDA": 133, "HSE06": 125}, "C44_GPa": {"r²SCAN+rVV10": 83, "r²SCAN": 83, "PBEsol": 78, "LDA": 81, "HSE06": 86}, "sound_speed_along_c_km_per_s": {"r²SCAN+rVV10": 7.47, "r²SCAN": 7.48, "PBEsol": 7.25, "LDA": 7.33, "HSE06": 7.53}, "gap_eV": {"r²SCAN+rVV10": 3.22, "r²SCAN": 3.23, "PBEsol": 2.75, "LDA": 2.94, "HSE06": 4.0}, "lattice_constants_A": {"r²SCAN+rVV10": [3.287, 5.152], "r²SCAN": [3.292, 5.169], "PBEsol": [3.288, 5.152], "LDA": [3.26, 5.101], "HSE06": [3.291, 5.162]}, "what_explains_them_in_r²SCAN+rVV10": {"c_over_a": 1.567, "mean_u": 0.3876, "least_and_most_buckling_of_a_column_A": [0.43, 0.7], "volume_per_cation_site_A3": 24.1, "density_g_per_cm3": 4.709, "by_element": {"Ga": {"coordination": 4.0, "bond_A": 1.96, "bader_charge_e": 1.64, "born_charge_11_33_e": [2.7, 2.81], "shift_against_N_pm_per_MV_per_cm": 0.28, "shift_against_N_pm_per_percent_of_strain": 0.84}, "Al": {"coordination": 4.0, "bond_A": 1.903, "bader_charge_e": 2.49, "born_charge_11_33_e": [2.66, 2.72], "shift_against_N_pm_per_MV_per_cm": 0.24, "shift_against_N_pm_per_percent_of_strain": 0.94}, "Sc": {"coordination": 4.0, "bond_A": 2.076, "bader_charge_e": 1.89, "born_charge_11_33_e": [3.03, 3.28], "shift_against_N_pm_per_MV_per_cm": 0.42, "shift_against_N_pm_per_percent_of_strain": 2.27}, "N": {"coordination": 3.9, "bond_A": 1.978, "bader_charge_e": -1.87, "born_charge_11_33_e": [-2.8, -2.95]}}, "largest_shear_stress_that_the_held_shape_leaves_GPa": 0.2, "effective_polar_frequency_11_33_per_cm": [557, 477], "ions'_part_of_the_permittivity_33": {"linear": 7.25, "between fields of ±1 MV/cm": 7.25}, "with_the_ions_clamped": {"e33_C_per_m2": -0.79, "C33_GPa": 362}, "ions'_part_of_e33_C_per_m2": {"linear": 2.68, "between strains of ±0.5%": 2.68}}}}, "changes": {"from": "AlN with Sc on 33.3% of the cation sites, stress-free", "the wurtzite phase's static permittivity along c": {"r²SCAN+rVV10": 0.06, "r²SCAN": 0.13, "PBEsol": -0.17, "LDA": -0.34, "HSE06": -0.16, "methods_agree_on_the_sign": "no"}, "the wurtzite phase's e33, in C/m²": {"r²SCAN+rVV10": -0.63, "r²SCAN": -0.63, "PBEsol": -0.81, "LDA": -0.85, "HSE06": -0.72, "methods_agree_on_the_sign": "yes"}, "the wurtzite phase's d33 with its plane clamped, in pm/V": {"r²SCAN+rVV10": -3.92, "r²SCAN": -3.73, "PBEsol": -5.92, "LDA": -6.42, "HSE06": -4.49, "methods_agree_on_the_sign": "yes"}, "the wurtzite phase's thickness coupling kt², in %": {"r²SCAN+rVV10": -9.2, "r²SCAN": -8.8, "PBEsol": -12.3, "LDA": -13.4, "HSE06": -10.3, "methods_agree_on_the_sign": "yes"}, "the wurtzite phase's C33, in GPa": {"r²SCAN+rVV10": 23, "r²SCAN": 21, "PBEsol": 33, "LDA": 39, "HSE06": 28, "methods_agree_on_the_sign": "yes"}}, "r²SCAN+rVV10_structure_of_the_wurtzite_phase": {"cell_A": [[9.861, 0.0, 0.0], [0.0, 11.387, 0.0], [0.0, 0.0, 10.304]], "fractional_positions": {"Ga": "0.9995 0.0074 0.0010; 0.1670 0.2460 0.0020; 0.9952 0.0051 0.5034; 0.1560 0.2532 0.5007; 0.9958 0.1679 0.7522; 0.1654 0.4148 0.7549; 0.9954 0.6711 0.2551; 0.9935 0.4966 0.5074; 0.9966 0.6701 0.7465; 0.3322 0.1664 0.2588; 0.5048 0.4086 0.2564; 0.5091 0.2477 0.5010; 0.5072 0.9183 0.2554; 0.5026 0.9128 0.7474; 0.8322 0.2462 0.0036; 0.6716 0.9978 0.5039; 0.8326 0.2481 0.5016; 0.6735 0.1638 0.7498; 0.8321 0.4138 0.7523; 0.6600 0.4996 0.9995; 0.8366 0.9212 0.2548; 0.6748 0.5025 0.5039; 0.8292 0.7516 0.5053; 0.6714 0.6700 0.7519", "Al": "0.9977 0.1599 0.2511; 0.1580 0.9223 0.2555; 0.1603 0.9199 0.7502; 0.3398 0.4984 0.0058; 0.5003 0.7469 0.9989; 0.5096 0.7501 0.5037; 0.6694 0.1610 0.2565; 0.8390 0.9216 0.7485", "Sc": "0.1627 0.4117 0.2402; 0.9984 0.4972 0.9863; 0.1619 0.7547 0.0000; 0.1604 0.7531 0.4945; 0.3320 0.9979 0.0042; 0.5002 0.2537 0.0020; 0.3354 0.9976 0.4864; 0.3293 0.1635 0.7386; 0.5051 0.4178 0.7431; 0.3376 0.6717 0.2416; 0.3330 0.4976 0.4908; 0.3338 0.6691 0.7508; 0.6683 0.9986 0.9957; 0.8318 0.4116 0.2471; 0.8325 0.7550 0.9922; 0.6692 0.6687 0.2479", "N": "0.0016 0.0026 0.1928; 0.1608 0.2331 0.1924; 0.9957 0.1667 0.4367; 0.1518 0.4151 0.4409; 0.9996 0.0022 0.6930; 0.1519 0.2550 0.6899; 0.9992 0.1720 0.9419; 0.1829 0.4122 0.9500; 0.9964 0.5112 0.1862; 0.1576 0.7619 0.2062; 0.9854 0.6595 0.4462; 0.1515 0.9252 0.4366; 0.9989 0.5003 0.7020; 0.1577 0.7595 0.6995; 0.9986 0.6671 0.9333; 0.1572 0.9260 0.9342; 0.3302 0.9970 0.2150; 0.5053 0.2411 0.2061; 0.3316 0.1798 0.4515; 0.5153 0.4122 0.4482; 0.3286 0.9853 0.6917; 0.5117 0.2423 0.6907; 0.3287 0.1677 0.9403; 0.4953 0.4256 0.9428; 0.3440 0.4917 0.1942; 0.5053 0.7627 0.1809; 0.3473 0.6760 0.4467; 0.5162 0.9075 0.4445; 0.3236 0.4969 0.6905; 0.5118 0.7509 0.6867; 0.3398 0.6605 0.9600; 0.4985 0.9024 0.9364; 0.6689 0.0037 0.1996; 0.8334 0.2331 0.1943; 0.6702 0.1619 0.4413; 0.8328 0.4134 0.4493; 0.6733 0.9972 0.6960; 0.8336 0.2495 0.6912; 0.6721 0.1698 0.9377; 0.8193 0.4091 0.9436; 0.6581 0.4943 0.1888; 0.8408 0.7601 0.1935; 0.6662 0.6675 0.4498; 0.8353 0.9169 0.4456; 0.6808 0.5082 0.6924; 0.8340 0.7589 0.6978; 0.6561 0.6637 0.9434; 0.8445 0.9265 0.9303"}}, "run_times": ["one phase's search with PET-MAD, and its r²SCAN+rVV10 relaxations in our DFT code, 2 runs (96 atoms): 110 to 163 s each on 8 vCPUs (AMD EPYC).", "r²SCAN+rVV10 relaxations and responses to fields and strains, for 1 phase, in our DFT code (96 atoms): 1,353 s on 16 vCPUs (Intel Xeon).", "the phases relaxed again in r²SCAN, in our DFT code, with steps from PET-MAD (96 atoms): 55 s on 8 vCPUs (AMD EPYC).", "r²SCAN relaxations and responses to fields and strains, for 1 phase, in our DFT code (96 atoms): 851 s on 16 vCPUs (AMD EPYC).", "the phases relaxed again in PBEsol, in our DFT code, with steps from PET-MAD (96 atoms): 39 s on 8 vCPUs (AMD EPYC).", "PBEsol relaxations and responses to fields and strains, for 1 phase, in our DFT code (96 atoms): 620 s on 16 vCPUs (AMD EPYC).", "the phases relaxed again in LDA, in our DFT code, with steps from PET-MAD (96 atoms): 46 s on 8 vCPUs (AMD EPYC).", "LDA relaxations and responses to fields and strains, for 1 phase, in our DFT code (96 atoms): 350 s on 16 vCPUs (AMD EPYC).", "HSE06 relaxations and responses to fields and strains, for 1 phase, in our DFT code (96 atoms): 182 s on one H200."]}